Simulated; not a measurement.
{"formula": "CsMgAsO4·6H2O", "space_group": "F-43m", "property": "large polarons", "method": {"name": "r²SCAN, by Fröhlich's model and Feynman's solution of it, from the band masses, the Born charges and the vibrations at Γ", "program": "dft", "known_error": "In our tests on six simple semiconductors and halides, the electrons' coupling lay within 20% of the value that follows from measurements in five (listed by Devreese, arXiv:cond-mat/0004497) and was half of it in CuCl (whose measured phonon we took from memory), and holes, edges of d or f bands and compounds of Pb, Bi or Po weren't tested."}, "notes": ["Spin–orbit coupling is left out. Where an edge is made of the levels of As, other than s levels, it can change that carrier's mass severalfold, and the other values change with the mass.", "Masses are in electron masses, at the polar phonons' energy from each band edge, and α is the Fröhlich coupling. The model leaves out short-range forces, which can trap a carrier whatever its α.", "The remaining notes are on the crystal's structure and ground state.", "The gap in r²SCAN is typically 20 to 30% too narrow, by our tests."], "caution": "Some of these results are doubtful; see the notes after them.", "structure": {"cell": {"a": 10.169}, "sites": [["Cs", "4a", 0, 0, 0], ["Mg", "4c", 0.25, 0.25, 0.25], ["H", "48h", 0.1938, 0.1938, 0.5102], ["As", "4b", 0.5, 0.5, 0.5], ["O", "16e", 0.5961, 0.5961, 0.5961], ["O", "24g", 0.0462, 0.25, 0.25]], "relaxed_in": "r²SCAN", "starting_structure": "a measured one from the Crystallography Open Database"}, "values": {"electron_frohlich_coupling": null, "electron_polaron_binding_meV": null, "electron_polaron_mass_m_e": null, "hole_frohlich_coupling": null, "hole_polaron_binding_meV": null, "hole_polaron_mass_m_e": null, "mean_longitudinal_polar_phonon_meV": null}, "ground_state": {"method": "r²SCAN", "program": "dft", "energy_above_hull_meV_per_atom": 0, "magnetic_order": "none"}, "notes_on_the_results": {"notes": ["A vibration at Γ is imaginary, at 43i cm⁻¹, so the crystal would distort. That vibration's kinetic energy is 97% O.", "ε∞ is 2.30. What follows is for the undistorted crystal, and leaves out any vibration that stays imaginary with the long wave's own field. By the others, 1/ε∞ − 1/ε₀, as a mean over directions, is 0.376. The longitudinal polar modes that screen most lie between 5 and 118 meV. One mean stands for them only roughly. Of all this, only ε∞ counts as a value.", "Electrons, at Γ: the conductivity mass is 0.51, and α uses ⟨√m⟩² = 0.51. Summed over the polar modes, α is 8.43, and with a mean phonon of 24 meV the length √(ħ/2mω) is 17.6 Å. The polaron is bound by 253 meV, and its mass is 22. The polaron's binding and mass are unsure, since so strongly coupled a carrier may well trap itself and hop, which a large polaron's model doesn't describe. None of these numbers for the electrons counts as a value, since the crystal would distort.", "Holes, at L: the conductivity mass is 3.8, and α uses ⟨√m⟩² = 4.1. Summed over the polar modes, α is 23.93, and with a mean phonon of 24 meV the length √(ħ/2mω) is 6.2 Å. The polaron is bound by 1540 meV, and its mass is 37000. With the band's anisotropy, the coupling is taken to add to the polaron's mass as α = 26.96 would in a round band. By direction and band, the masses run from about 2.7 to 11 or more, so one mass stands for them only roughly. The polaron's binding and mass are unsure, since so strongly coupled a carrier may well trap itself and hop, which a large polaron's model doesn't describe. None of these numbers for the holes counts as a value, since the crystal would distort."]}, "run_times": {"this_property": ["r²SCAN DFPT Γ-point phonons, permittivity and Born charges with their ground state (25 atoms, 4×4×4 k-mesh, further k-points of its own for the field's response): 42 s on 16 vCPUs (Intel Xeon).", "r²SCAN single point with band energies, 2 runs (25 atoms, 4×4×4 k-mesh): 8 s (bands at 35 k-points) and 9 s (bands at 49 k-points) on 16 vCPUs (AMD EPYC).", "Together these used 16 vCPU-minutes."]}}